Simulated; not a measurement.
{"formula": "BiUVO6", "space_group": "P-31c", "property": "orbital make-up of the electronic states", "method": {"name": "r²SCAN+U (U = 1 eV on uranium and 1 eV on V), with Löwdin's projections of the states", "program": "dft", "known_error": "We haven't tested it with a U on an f shell, and without a U another choice of orbitals often changes a share by 10 to 60% of itself, and typically moves a centre by 0.1 eV, or by 0.3 for an early metal's d and 0.7 for a metal's p."}, "notes": ["The DFT code projects the states on free atoms' orbitals, made orthogonal by Löwdin's method, and our own script averages over energy, so counts and shares are approximate.", "A shell's centre is the mean energy of the middle 80% of its filled states, over all its element's atoms, and its marks are the means around their 10% and 90% points. Its count includes its share of the bonds, so a formally empty shell has one too.", "What a shell has below the lowest energy that is counted, as in the 2s bands of N, O and F, is left out, so its count can be short.", "Energies are from the valence-band top, and states are counted down to −12 eV, or −17 for Bi 6s. A shell may have gaps between its marks, so its centre is a mean and needn't be a level. Weight in a distant band can pull a mark far out, and the centre too.", "The U lowers the filled states of the shell that it acts on and raises the empty ones, so these figures depend on its size.", "In reality the 5f states of U are much changed by spin–orbit coupling and by correlation, which are left out, so their figures are only a rough guide.", "The shares of the highest filled and the lowest empty state are means over any states that are degenerate with them. Those within 0.3 eV can differ, since a flatter band nearby can outweigh that state.", "The rest of the states lies in shells that aren't named, such as most elements' outer s, or in no orbital, as between the atoms. Most metals' empty p shells aren't projected on, so their neighbours' counts and shares take in part of that weight.", "The d shell of U is wide enough to take in part of the neighbours' states, so its weight in the filled states can be too high.", "These states are calculated without spin–orbit coupling, which would split Bi 6p.", "The remaining notes are on the crystal's structure and ground state.", "In our tests on oxides, the gap in r²SCAN with a U missed measured ones by 0.5 eV on average, and was about as often too wide as too narrow.", "With spin–orbit coupling a gap in r²SCAN+U is usually too narrow, so it needn't be nearer the real one than the gap without.", "r²SCAN+U can choose the wrong magnetic order, or give one to a crystal that really has none."], "caution": "The crystal's structure or ground state is in some doubt; see the notes after the results.", "structure": {"cell": {"a": 5.414, "c": 9.896}, "sites": [["Bi", "2b", 0, 0, 0], ["U", "2c", "1/3", "2/3", 0.25], ["V", "2d", "2/3", "1/3", 0.25], ["O", "12i", 0.0099, 0.3624, 0.6402]], "relaxed_in": "r²SCAN+U (U = 1 eV on uranium and 1 eV on V)", "starting_structure": "a calculated one from the Alexandria database"}, "values": {"filled_shells": {"Bi 6s": {"electrons_per_atom": 1.9, "centre_eV": -9.17, "lower_mark_eV": -11.3, "upper_mark_eV": -1.9}, "Bi 6p": {"electrons_per_atom": 1.2, "centre_eV": -5.12, "lower_mark_eV": -6.1, "upper_mark_eV": -2.3}, "U 6d": {"electrons_per_atom": 1.7, "centre_eV": -4.96, "lower_mark_eV": -6.2, "upper_mark_eV": -3.1}, "U 5f": {"electrons_per_atom": 2.4, "centre_eV": -3.29, "lower_mark_eV": -5.0, "upper_mark_eV": -1.4}, "V 3d": {"electrons_per_atom": 3.1, "centre_eV": -2.29, "lower_mark_eV": -5.3, "upper_mark_eV": -0.1}, "O 2p": {"electrons_per_atom": 4.7, "centre_eV": -3.83, "lower_mark_eV": -5.7, "upper_mark_eV": -2.1}}, "shares_within_0.3_eV_of_the_valence_band_top_percent": {"V 3d": 66, "O 2p": 21, "U 5f": 7, "Bi 6p": 3, "U 6d": 1, "Bi 6s": 1, "the rest": 2}, "shares_within_0.3_eV_of_the_conduction_band_bottom_percent": {"U 5f": 95, "V 3d": 2, "O 2p": 1}, "shares_of_the_highest_filled_state_percent": {"V 3d": 68, "O 2p": 26, "U 5f": 3, "Bi 6p": 2, "U 6d": 1, "the rest": 1}, "shares_of_the_lowest_empty_state_percent": {"U 5f": 98, "Bi 6p": 1, "the rest": 1}}, "ground_state": {"method": "r²SCAN+U", "program": "dft", "energy_above_hull_meV_per_atom": 108, "magnetic_order": "antiferromagnetic", "kind_of_order_is_decided_in_this_method": false}, "notes_on_the_results": {"notes": ["The remaining notes are on the crystal's structure and ground state.", "The magnetic order is undecided, since the lowest states are too close to rank with confidence.", "The gap depends on the order: in r²SCAN+U and on the same k-points, another state, with a net moment of 2.0 μB per formula unit, has a gap that is 0.12 eV narrower.", "The electrons with a U may settle in several states, and this is the lowest that a search found in this cell."]}, "run_times": {"this_property": ["r²SCAN+U single point with density of states (18 atoms, 108 k-points, 864-point k-mesh for the density of states, spin-polarised): 90 s on 16 vCPUs (Intel Xeon)."]}}